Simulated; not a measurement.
{"formula": "TiF", "space_group": "R-3m", "property": "electric field gradients and quadrupole couplings", "method": {"name": "r²SCAN+U+rVV10 (U = 1.4 eV on Ti)", "program": "dft", "known_error": "In our tests on 74 crystals, none a known magnet or with a U, 83 quadrupole couplings lay typically 10% from the measured ones, but small ones can be far off, and in four salts with nearly degenerate d orbitals Fe's Mössbauer splittings were mostly 1.6 to 3 times too large."}, "notes": ["The gradients are for atoms at rest. Vzz is the tensor's principal value of largest size. A coupling is the size of eQVzz/h, for the isotope's tabulated quadrupole moment Q (Stone, IAEA, INDC(NDS)-0833, 2021).", "The gradients are those of the magnetic state, whose order, uneven filling of the orbitals or slight distortion can give a site a gradient or an asymmetry that the structure's symmetry forbids. Where it makes a site's atoms differ, the largest is given. An NQR line leaves out the hyperfine field of that order, which would split it.", "The remaining notes are on the crystal's structure and ground state.", "r²SCAN+U+rVV10 can choose the wrong magnetic order, or give one to a crystal that really has none.", "A U can give moments to a compound with one d electron that really has none, as it does the metal SrVO₃, and VO₂, whose ions really pair."], "caution": "Some of these results are doubtful; see the notes after them.", "values": {"sites": {"Ti": {"Vzz_1e21_V_per_m2": -1.3, "asymmetry": 0.0, "Vzz_axis": "along c", "isotope": "49Ti", "quadrupole_coupling_size_MHz": 7.78, "highest_NQR_line_MHz": 1.67}, "F": {"Vzz_1e21_V_per_m2": -1.63, "asymmetry": 0.0}}}, "structure": {"cell": {"a": 2.978, "c": 20.942}, "sites": [["Ti", "6c", 0, 0, 0.2207], ["F", "6c", 0, 0, 0.3878]], "relaxed_in": "r²SCAN+U+rVV10 (U = 1.4 eV on Ti)", "starting_structure": "a calculated one from the Alexandria database"}, "ground_state": {"method": "r²SCAN+U+rVV10", "program": "dft", "energy_above_hull_meV_per_atom": 289, "magnetic_order": "antiferromagnetic"}, "notes_on_the_results": {"notes": ["At F, a coarser mesh of k-points may change the gradient by up to a quarter, or by 0.04 × 10²¹ V/m² where it is small.", "The remaining notes are on the crystal's structure and ground state.", "The lowest calculated mixture of competing phases rests on the fitted energy of Ti, with which that metal's compounds are usually off by 0.1 eV for each of its atoms, and seldom by over 0.3. Alloys and other metal-rich compounds of Ti are left out in r²SCAN+U+rVV10, and one of them might lower the mixture.", "The electrons with a U may settle in several states, and this is the lowest that a search found in this cell.", "The crystal comes out as a metal with its U, which suits insulators: a U favours moments, and an order of charges or orbitals that would open a gap can be missed."]}, "run_times": {"this_property": ["r²SCAN+U+rVV10 single point with electric field gradients, 2 runs (4 atoms, spin-polarised): 61 s (7,744 k-points) and 2.2 min (21,168 k-points) on 16 vCPUs (AMD EPYC)."]}}